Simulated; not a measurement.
{"formula": "Nb2AsP", "space_group": "Imm2", "property": "plasma frequency and Fermi velocity", "method": {"name": "r²SCAN", "program": "The DFT code and BoltzTraP2 26.3.1", "known_error": "In our tests on 28 metals, its plasma frequencies missed the measured ones by 13% in the median and were mostly too high, most of all in the magnets Fe and FeSn, at 1.7 and 2.6 times the measured."}, "notes": ["BoltzTraP2 interpolated the bands from 3585 irreducible k-points. The sums over the Fermi surface are at 300 K, without spin–orbit coupling. The plasma frequency is Drude's, unscreened. All electrons are taken to have one mean free path λ, which isn't calculated. Correlations that make electrons heavier are left out."], "values": {"plasma_frequency_eV": 1.69, "rms_fermi_velocity_1e5_m_per_s": 4.41, "resistivity_times_mean_free_path_1e-16_ohm_m2": 83.4, "lowest_plasma_frequency_eV": 0.92, "highest_plasma_frequency_eV": 2.08, "resistivity_times_mean_free_path_along_best_axis_1e-16_ohm_m2": 55.7, "resistivity_times_mean_free_path_along_worst_axis_1e-16_ohm_m2": 222}, "structure": {"cell": {"a": 3.38, "b": 3.417, "c": 11.616}, "sites": [["Nb", "2a", 0, 0, 0], ["Nb", "2b", 0, 0.5, 0.2415], ["As", "2a", 0, 0, 0.4128], ["P", "2b", 0, 0.5, 0.6631]], "relaxed_in": "r²SCAN", "starting_structure": "a calculated one from the Open Quantum Materials Database"}, "ground_state": {"method": "r²SCAN", "program": "dft", "energy_above_hull_meV_per_atom": 8, "magnetic_order": "none"}, "notes_on_the_results": {"notes": ["The plasma frequency is 2.08 eV along b, 1.83 along a and 0.92 along c, with a root mean square of 1.69. On their own k-mesh, these sums have 0.094 states per eV and atom at the Fermi level.", "The resistivity times λ is 55.7 × 10⁻¹⁶ Ω m² along b, 73.9 along a and 222 along c, with a harmonic mean of 83.4."]}, "run_times": {"this_property": ["r²SCAN single point with band energies, 5 runs (4 atoms, 720 k-points): from 13 s (bands at 192 k-points) to 19 s (bands at 484 k-points) on 4 vCPUs (AMD EPYC), summing to 83 s.", "r²SCAN single point with band energies, 2 runs (4 atoms, 720 k-points): 11 s (bands at 1,331 k-points) and 22 s (bands at 3,585 k-points) on 16 vCPUs (AMD EPYC).", "BoltzTraP2, band interpolation and Boltzmann transport, 3 runs (4 atoms, 2 bands): from 3 s (192 irreducible k-points) to 9 s (1,331 irreducible k-points) on 4 vCPUs (AMD EPYC), summing to 16 s.", "BoltzTraP2, band interpolation and Boltzmann transport (4 atoms, 2 bands, 3,585 irreducible k-points): 30 s on 32 vCPUs (AMD EPYC).", "Together these used 31 vCPU-minutes."]}}